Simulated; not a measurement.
{"formula": "Cs2PdBrCl3", "space_group": "Amm2", "property": "effective masses", "method": {"name": "r²SCAN+rVV10 without spin–orbit coupling or phonons, as the bare bands' conductivity masses, averaged over each edge's carriers at 300 K", "program": "The DFT code and BoltzTraP2 26.3.1"}, "notes": ["A carrier's mass is the harmonic mean over directions.", "The distance to the next band is the least at one k-point, among the states within 0.1 eV of the edge.", "A density-of-states mass gives the effective density of states at 300 K, and can lie under the conductivity mass where a band isn't parabolic.", "Coordinates of k are in the reciprocal axes of the conventional cell.", "The remaining notes are on the crystal's structure and ground state.", "In our tests on compounds of Rh, Ir, Pd, Pt or Au with oxygen or a halogen, the gap in r²SCAN+rVV10 was typically 30 to 50% narrower than HSE06's, which may itself be too wide."], "caution": "Some of these results are doubtful; see the notes after them.", "structure": {"cell": {"a": 4.653, "b": 10.814, "c": 10.285}, "sites": [["Cs", "4d", 0, 0.2401, 0], ["Pd", "2b", 0.5, 0, 0.2523], ["Br", "2b", 0.5, 0, 0.4901], ["Cl", "2b", 0.5, 0, 0.0252], ["Cl", "4e", 0.5, 0.2145, 0.2516]], "relaxed_in": "r²SCAN+rVV10", "starting_structure": "a calculated one from the Open Quantum Materials Database"}, "values": {"electron_mass_mₑ": 1.4, "electron_masses_by_direction_mₑ": {"along c": 0.88, "along b": 1.0, "along a": 49}, "electron_density_of_states_mass_mₑ": 2.7, "effective_density_of_conduction_states_at_300_K_per_cm3": 1.1e+20, "conduction_bottom_at": "zone-boundary point k = (0, 1, 0)", "distance_to_the_next_conduction_band_eV": 3.52, "hole_mass_mₑ": 10, "hole_masses_by_direction_mₑ": {"along a": 4.8, "along b": 24, "along c": 25}, "hole_density_of_states_mass_mₑ": 7.4, "effective_density_of_valence_states_at_300_K_per_cm3": 5e+20, "valence_top_at": "zone-boundary point k = (0, 1, 0)", "distance_to_the_next_valence_band_eV": 0.02}, "ground_state": {"method": "r²SCAN+rVV10", "program": "dft", "energy_above_hull_meV_per_atom": 12, "magnetic_order": "none"}, "notes_on_the_results": {"on_the_method": {"known_error": "We have no test on bands as narrow as its holes', whose masses depend strongly on the functional, and whose real carriers often hop as small polarons."}}, "run_times": {"this_property": ["r²SCAN+rVV10 single point with band energies (7 atoms, 45 k-points, bands at 46 k-points): 24 s on 4 vCPUs (Intel Xeon).", "r²SCAN+rVV10 single point with band energies, 4 runs (7 atoms, 45 k-points): from 6 s (bands at 224 k-points) to 20 s (bands at 214 k-points) on 16 vCPUs, summing to 57 s.", "BoltzTraP2, band interpolation and Boltzmann transport (7 atoms, 5 bands, 452 irreducible k-points): 5 s on 4 vCPUs (AMD EPYC).", "Together these used 17 vCPU-minutes."]}}